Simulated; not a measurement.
{"formula": "WFe2Pt", "space_group": "P4/mmm", "property": "magnetocrystalline anisotropy and orbital moments", "method": {"name": "r²SCAN with spin–orbit coupling, in the projected form, by second variation, summed by tetrahedra, without the spins' canting", "program": "dft", "known_error": "On 20 ferromagnetic metals in our tests, given their measured structures and orders, it had the measured easy direction for 16 and the anisotropy constant within a factor of two for 10, but another order can reverse its sign. r²SCAN has no unique form for spins that can tilt. On 60 random magnets with small cells, in the DFT code but with smearing, older PAW data and coarser k-meshes, the spin–orbit part in its multicollinear form, which we trust less, differed from the projected form's by a median of 21%, and had the other sign for 6."}, "notes": ["With so heavy an element, second variation can be a third off a self-consistent result.", "The anisotropy is for 0 K, and includes the dipolar energy. We haven't tested the orbital moments against measurements.", "The remaining notes are on the crystal's structure and ground state.", "r²SCAN puts the magnetic metals Cr, Fe and Co too low in energy beside many of their compounds, so one that has been made can seem unstable, most of all where that element is among its competing phases.", "r²SCAN can give a metal moments that are too large, or that the real one lacks, and can choose the wrong order."], "values": {"anisotropy_constant_MJ_per_m3": -8.72, "anisotropy_energy_meV_per_magnetic_atom": -1.5, "easy_plane_at_right_angles_to": "c", "direction_is_clear_of_the_k_point_error": true, "orbital_moments_μB": {"spins along c": {"Fe": 0.086}, "spins along a": {"Fe": 0.076}}}, "structure": {"cell": {"a": 3.927, "c": 3.487}, "sites": [["W", "1a", 0, 0, 0], ["Fe", "2e", 0, 0.5, 0.5], ["Pt", "1c", 0.5, 0.5, 0]], "relaxed_in": "r²SCAN", "starting_structure": "a calculated one from the Alexandria database"}, "ground_state": {"method": "r²SCAN", "program": "dft", "energy_above_hull_meV_per_atom": 195, "magnetic_order": "antiferromagnetic"}, "notes_on_the_results": {"notes": ["In the calculated order, spins are opposed in all of the Fe–Fe pairs at 2.78 Å and in all at 3.49 Å. The real crystal's pattern can be another.", "Spin–orbit coupling is added to the collinear state by second variation. In r²SCAN the spin moments within atomic spheres are Fe ±2.46 μB.", "The spins lie in the plane at right angles to c. Along c they cost 1.46 meV per magnetic atom more, so K = −8.72 MJ/m³, to within about 0.24 from the k-points and how they are summed.", "In meV per magnetic atom, the energy along a less that along c is made of −1.40 from spin–orbit coupling in second variation with smearing, −0.08 from removing the smearing and +0.02 from the dipolar fields between the atoms (without a sample's shape). Half the change in each element's spin–orbit energy is W +0.06, Fe +0.05, Pt −1.35. That splits what two elements cause together equally between them, and would add up to the first part if second order were exact.", "Orbital moments are means over a site's atoms, projected on orthogonalised (Löwdin) atomic orbitals, in second variation, and positive where parallel to the atom's spin.", "The dipolar part is summed over the spin density of the run without spin–orbit coupling. It leaves out each atom's field on itself, taking an atom to be all the points that lie nearest to it.", "In its projected form, r²SCAN sees the spin density only along the direction that is being tested, so a tilt of the spins away from that direction has no exchange field. Symmetry lets the spins cant when they lie along some of these directions. The projected form leaves out the energy of that canting, which can exceed the whole anisotropy, and reverse its sign.", "The finest k-mesh has 3,456 points. The directions' energies are summed on it by tetrahedra, which have no smearing but converge more slowly with the k-mesh. The density, the spin and orbital moments and the elements' shares have a Gaussian smearing of 0.1 eV. The PAW data and the cutoff, of 627 eV, are the defaults of the DFT code."]}, "run_times": {"this_property": ["r²SCAN single point (8 atoms, 432 k-points, spin-polarised): 41 s on 4 vCPUs (Intel Xeon).", "NumPy and SciPy, dipolar sum over the spin density: 5 s on 4 vCPUs (Intel Xeon).", "r²SCAN single point with force-theorem magnetic anisotropy, continued from the converged state (8 atoms, 432 k-points, 3,456-point k-mesh for the non-self-consistent bands, spin-polarised): 4.0 min on 4 vCPUs (Intel Xeon).", "Together these used 19 vCPU-minutes."]}}